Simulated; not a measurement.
{"subject": "A step of wet etching: the In–P bond of In(OH)₂(H₂O)–PH₂, attacked in water by H₃O⁺ (hydrolysis), with no further water molecules", "context": "The cluster is a free molecule that stands for one site of InP, with no lattice to hold it. A metal starts with at most four neighbours here, fewer than it has in many solids, and so may react far more easily than its film. Its levels include its uptake of water, which is taken to be fast, so they aren't like for like with a nonmetal's. It can take up only the case's own few waters, which it shares with any second metal, so it may still have too few. The etchant is met in acid baths. Clusters and etchants are crossed systematically, so this needn't be a workable etch, and one step's rate isn't a film's etch rate.", "cluster_smiles": "[OH][In:1]([OH])(<-[OH2])[PH2:2]", "etchant_smiles": "[OH3+:3]", "numbered_atoms": "1 is the centre, 2 leaves it, and 3 or an atom like it attacks. Protons on N, O, S and halogens are free to move, so the names are of the starting forms.", "total_charge": 1, "method": {"search": "A learned potential (OrbMol-v2), with a correction for the solvent that we fitted to DFT, searched at random for the complexes, intermediates and saddles, with protons passing directly or by way of the other molecules. It kept only paths on which the named etchant breaks the named bond, though a water may bind the centre too, and which leave the cluster's other bonds whole. So an attack by another of the molecules, on another bond or on a capping group may be faster. Most of that search ran on a quicker network that we taught to copy the potential, which then refined the lowest. A second search tried more of the waters on each metal, and other ways of sharing them and their protons, at the minima and saddles of the likelier paths, and a third did so again at those that then seemed to decide the barrier. DFT converged those that seemed clearly lower, and ωB97M-V chose among them. B3LYP-D4 binds each of a metal's ligands about 10 kJ/mol more weakly than ωB97M-V. That, and its liking for H₃O⁺, were then allowed for in choosing those forms, the paths and the side wells. All structures are closed shells, so no path by way of radicals, or of the solid's own electrons and holes, was searched.", "structures_and_vibrations": "B3LYP-D4 in PySCF, in a C-PCM continuum of water with SMD's radii (but at least 2 Å for metals), then converged the lowest candidates, followed each saddle downhill to both its ends by relaxations in short steps, and gave the vibrations, by differences of its forces. Its basis is def2-SVP on H to F, and def2-TZVP on heavier atoms without the main groups' f functions, with diffuse functions on N, chalcogens and halogens. Every structure, vibration and energy here is from DFT or beyond. ", "energies": "Final energies are single points by PySCF, in the def2-TZVPD basis with density fitting, in SMD's continuum of water at 25 °C, with SMD18's radii for Br and I and at least 2 Å for each metal. Elements past Kr have def2's scalar-relativistic core potentials, and there is no other relativity, no spin–orbit coupling and no counterpoise correction. The second continuum is C-PCM, with 1.2 times the van der Waals radii (1.32 Å for H, and at least 2.4 Å for metals) and no surface tensions. The values in a vacuum are on the same structures. There most ions with two or more negative charges don't bind their last electrons, which only the basis holds in. CCSD(T) is a composite estimate of its basis limit in a vacuum, with ωB97M-V's solvation energy added: Hartree–Fock in quadruple zeta, MP2's correlation extrapolated from triple and quadruple zeta (both by PySCF), and Psi4's DLPNO-CCSD(T) less its local MP2 in triple zeta, with its normal cut-offs, but for a tight one on pairs and looser ones on triples. The bases are jun-cc-pV(n+d)Z for H, B to F and Al to Cl, cc-pwCVnZ for the d block, and aug-cc-pwCVnZ less its highest diffuse shell for the heavier p block, with core potentials from Cu on. The d block's outer cores and the heavier p block's d shells are correlated, and other cores are frozen. On 14 small reactions of ours, the local approximation was 0.014 eV (0.6% of their mean size) from canonical CCSD(T) on average, and at most 0.04 eV (3%), and bound every complex a little too weakly.", "charges_and_bond_orders": "Charges, Wiberg's bond orders (both in intrinsic atomic orbitals) and frontier levels are ωB97M-V's in SMD. Atoms are numbered by their lines in that point's own structure, and angles are in degrees.", "free_energies": "A free energy adds to each method's energy the zero-point and thermal terms of a rigid rotor and harmonic oscillator, with Grimme's free-rotor entropy for soft modes, at 1 mol/L. Each state is the lowest arrangement that was found for it, with no symmetry number or entropy of conformers, so values are for one bond. Changes of conformer and of hydrogen bonds, the moves of protons away from an intermediate's centre or within the reactants' and products' complexes, and a metal's uptake of water are all taken to be fast.", "barriers_and_rates": "The barrier is the largest rise in free energy along the path, from the separate reactants, their complex, or any intermediate that is reached before that rise's top. B3LYP-D4, with estimated thermal terms, judges which minima off the path are so reached. But where such a minimum seemed deep enough to raise the barrier, and its way in lay within about 30 kJ/mol of that top, ωB97M-V at 25 °C settles it for all methods. Every method's barrier is along the path that is lowest by ωB97M-V, which needn't be its own lowest. Rates are Eyring's, with no tunnelling or recrossing. The continuum is that of pure water at 25 °C at every temperature, which is a rough stand-in for a hot or concentrated bath, and its own entropy is counted in the energy. Bringing molecules together costs a gas's entropy here, so a barrier from the separate reactants probably grows too fast with temperature, by roughly 15 kJ/mol in 100 K, and these rates give no reliable activation energy."}, "known_errors": "These calculations missed their check against measurements, in every method. On 31 measured rates of molecules in water, ωB97M-V's barriers are 13 kJ/mol (17%) off on average, which is over a hundredfold in rate. It orders 49 of 53 clearly different pairs of molecules' rates rightly, but its differences are about as far off as the measured ones are large. Against 19 etch rates of Si, Ge and their compounds, each taken as one site's barrier, it's 27 kJ/mol (30%) off, and orders only 16 of 21 clear pairs rightly, so it doesn't predict selectivities. Its 22 activation energies are 30 kJ/mol (51%) too low on average. No molecule tested an oxidation, fluoride's attack on Si, or any bond of Si or Ge but Si–O, and nothing tested HfO₂, ZrO₂, a low-k film or any III–V compound but AlN. For metals, ωB97M-V's barriers are 15 kJ/mol (29%) too low on average for eight exchanges on dissolved Al and Ga. Against nine etch rates of metals' oxides they are 44 (54%) too low, and order only 8 of 14 clear pairs rightly. The continuum alone hydrates a small ion too weakly, so with few waters the separate reactants lie too high, by tens of kJ/mol where there are none, and the levels above them are too low. The barrier can still be much higher, with so little water to carry a proton or hydrate the group that leaves. Water's own path also runs in such a bath, so a barrier above water's doesn't mean that this etchant slows the step. In our own tests, three new searches in place of the one, with an earlier and less thorough way of following them up, moved 102 barriers by 4 kJ/mol (6%) on average, 13 of them by over 10, and by at most 26. Converging and vibrating the structures again in a triple-zeta basis on every atom moved 21 smaller cases' barriers by 1.2 kJ/mol (1.4%) on average, and by at most 4. The forces leave out the grid's response. Adding it, on a finer grid, moved 34 structures' free energies by 0.3 kJ/mol on average (0.4% of a typical barrier), and by at most 3.", "separate_reactants": {"about": "The zero of every level is the cluster alone at 1 mol/L, and the etchant together with its waters at 1 mol/L, each in the continuum. Its metal has taken up no more water there, so the other levels include any that it then binds.", "cluster": {"centre": "In2", "centre's_charge": 1.38, "centre's_neighbours": [{"atoms": "In2–P5", "group": "PH₂, which leaves", "length_ang": 2.504, "bond_order": 0.9, "charge": -0.27}, {"atoms": "In2–O1", "group": "OH", "length_ang": 2.073, "bond_order": 0.56, "charge": -1.01, "hydrogen_bonds_accepted": 0, "angle_from_the_leaving_atom": 126}, {"atoms": "In2–O3", "group": "OH", "length_ang": 2.071, "bond_order": 0.56, "charge": -1.01, "hydrogen_bonds_accepted": 0, "angle_from_the_leaving_atom": 129}, {"atoms": "In2–O4", "group": "OH₂", "length_ang": 2.327, "bond_order": 0.24, "charge": -0.73, "hydrogen_bonds_accepted": 0, "angle_from_the_leaving_atom": 102}], "highest_filled_eV": -9.118, "lowest_empty_eV": 0.24}, "etchant_with_its_waters": {"molecules": "H₃O⁺", "highest_filled_eV": -15.674}}, "mechanism": "hydrolysis, in which the metal's uptake of water isn't counted as a step of its own", "lowest_path_found": [{"point": "the reactants' complex", "molecules": "InH₉PO₄⁺", "free_energy_at_25_C_kJ_per_mol": {"ωB97M-V": -95.3, "PBE0-D3(BJ)": -94.6, "r²SCAN-D4": -95.9, "LC-ωPBE-D3(BJ)": -93.4, "CCSD(T)": -91.7, "ωB97M-V in C-PCM": -117.7}, "energy_without_thermal_terms_by_ωB97M-V_kJ_per_mol": -133.0, "centre": "In2", "centre's_charge": 1.39, "centre's_neighbours": [{"atoms": "In2–P5", "group": "PH₂, which leaves", "length_ang": 2.491, "bond_order": 0.94, "charge": -0.24}, {"atoms": "In2–O1", "group": "OH", "length_ang": 2.052, "bond_order": 0.59, "charge": -0.99, "hydrogen_bonds_accepted": 0, "angle_from_the_leaving_atom": 148}, {"atoms": "In2–O3", "group": "OH₂", "length_ang": 2.28, "bond_order": 0.26, "charge": -0.72, "hydrogen_bonds_accepted": 0, "angle_from_the_leaving_atom": 111}, {"atoms": "In2–O4", "group": "OH₂", "length_ang": 2.382, "bond_order": 0.23, "charge": -0.72, "hydrogen_bonds_accepted": 0, "angle_from_the_leaving_atom": 98}, {"atoms": "In2–O6", "group": "OH₂", "length_ang": 2.364, "bond_order": 0.23, "charge": -0.72, "hydrogen_bonds_accepted": 0, "angle_from_the_leaving_atom": 99}]}, {"point": "saddle 1", "what": "Between the two ends of its descents, H10 moves from O4 to O6 and H13 moves from O6 to P5.", "unstable_mode_per_cm": "1227i", "that_mode_mostly_changes": ["O6–H13", "P5–H13"], "free_energy_at_25_C_kJ_per_mol": {"ωB97M-V": 21.7, "PBE0-D3(BJ)": 2.3, "r²SCAN-D4": 1.8, "LC-ωPBE-D3(BJ)": 4.6, "CCSD(T)": 25.8, "ωB97M-V in C-PCM": 3.5}, "energy_without_thermal_terms_by_ωB97M-V_kJ_per_mol": -10.6, "centre": "In2", "centre's_charge": 1.5, "centre's_neighbours": [{"atoms": "In2–P5", "group": "PH₃, which leaves", "length_ang": 2.516, "bond_order": 0.77, "charge": -0.02}, {"atoms": "In2–O1", "group": "OH", "length_ang": 2.034, "bond_order": 0.64, "charge": -0.97, "hydrogen_bonds_accepted": 0, "angle_from_the_leaving_atom": 138}, {"atoms": "In2–O3", "group": "OH₂", "length_ang": 2.258, "bond_order": 0.28, "charge": -0.71, "hydrogen_bonds_accepted": 0, "angle_from_the_leaving_atom": 106}, {"atoms": "In2–O4", "group": "OH", "length_ang": 2.096, "bond_order": 0.51, "charge": -0.94, "hydrogen_bonds_accepted": 1, "angle_from_the_leaving_atom": 97}], "other_changing_bonds": [{"atoms": "P5–H13", "length_ang": 1.638, "bond_order": 0.6}, {"atoms": "O6–H10", "length_ang": 1.026, "bond_order": 0.67}, {"atoms": "O6–H13", "length_ang": 1.326, "bond_order": 0.32}], "other_imaginary_modes_counted_as_real_per_cm": ["13i"]}, {"point": "intermediate 1", "what": "an intermediate with the bond whole, and no new group other than water on the metal", "molecules": "InH₉PO₄⁺", "free_energy_at_25_C_kJ_per_mol": {"ωB97M-V": -52.7, "PBE0-D3(BJ)": -51.3, "r²SCAN-D4": -55.5, "LC-ωPBE-D3(BJ)": -66.9, "CCSD(T)": -54.1, "ωB97M-V in C-PCM": -74.2}, "energy_without_thermal_terms_by_ωB97M-V_kJ_per_mol": -85.9, "centre": "In2", "centre's_charge": 1.52, "centre's_neighbours": [{"atoms": "In2–P5", "group": "PH₃, which leaves", "length_ang": 2.607, "bond_order": 0.57, "charge": 0.23}, {"atoms": "In2–O1", "group": "OH", "length_ang": 2.049, "bond_order": 0.6, "charge": -0.99, "hydrogen_bonds_accepted": 0, "angle_from_the_leaving_atom": 117}, {"atoms": "In2–O3", "group": "OH", "length_ang": 2.051, "bond_order": 0.6, "charge": -0.99, "hydrogen_bonds_accepted": 0, "angle_from_the_leaving_atom": 116}, {"atoms": "In2–O4", "group": "OH₂", "length_ang": 2.33, "bond_order": 0.24, "charge": -0.72, "hydrogen_bonds_accepted": 0, "angle_from_the_leaving_atom": 92}, {"atoms": "In2–O6", "group": "OH₂", "length_ang": 2.328, "bond_order": 0.24, "charge": -0.72, "hydrogen_bonds_accepted": 0, "angle_from_the_leaving_atom": 89}], "imaginary_modes_counted_as_real_per_cm": ["18i"]}, {"point": "saddle 2", "what": "Between the two ends of its descents, In2–P5 breaks.", "unstable_mode_per_cm": "93i", "that_mode_mostly_changes": ["In2–P5"], "free_energy_at_25_C_kJ_per_mol": {"ωB97M-V": -26.7, "PBE0-D3(BJ)": -20.9, "r²SCAN-D4": -23.7, "LC-ωPBE-D3(BJ)": -31.8, "CCSD(T)": -26.5, "ωB97M-V in C-PCM": -34.8}, "energy_without_thermal_terms_by_ωB97M-V_kJ_per_mol": -51.9, "note": "By ωB97M-V, with the thermal terms, it lies under a neighbouring minimum, and so is no barrier from that side.", "centre": "In2", "centre's_charge": 1.69, "centre's_neighbours": [{"atoms": "In2–P5", "group": "PH₃, which leaves", "length_ang": 3.782, "bond_order": 0.1, "charge": 0.07}, {"atoms": "In2–O1", "group": "OH", "length_ang": 2.013, "bond_order": 0.67, "charge": -0.96, "hydrogen_bonds_accepted": 0, "angle_from_the_leaving_atom": 80}, {"atoms": "In2–O3", "group": "OH", "length_ang": 2.014, "bond_order": 0.68, "charge": -0.96, "hydrogen_bonds_accepted": 0, "angle_from_the_leaving_atom": 89}, {"atoms": "In2–O4", "group": "OH₂", "length_ang": 2.208, "bond_order": 0.31, "charge": -0.71, "hydrogen_bonds_accepted": 0, "angle_from_the_leaving_atom": 158}, {"atoms": "In2–O6", "group": "OH₂", "length_ang": 2.22, "bond_order": 0.3, "charge": -0.71, "hydrogen_bonds_accepted": 0, "angle_from_the_leaving_atom": 66}], "other_imaginary_modes_counted_as_real_per_cm": ["18i"]}, {"point": "the products' complex", "molecules": "InH₆O₄⁺ + H₃P", "free_energy_at_25_C_kJ_per_mol": {"ωB97M-V": -24.2, "PBE0-D3(BJ)": -21.4, "r²SCAN-D4": -22.9, "LC-ωPBE-D3(BJ)": -31.2, "CCSD(T)": -25.6, "ωB97M-V in C-PCM": -30.9}, "energy_without_thermal_terms_by_ωB97M-V_kJ_per_mol": -54.6, "centre": "In2", "centre's_charge": 1.72, "centre's_neighbours": [{"atoms": "In2–P5", "group": "PH₃, which leaves", "length_ang": 4.271, "bond_order": 0.03, "charge": 0.08}, {"atoms": "In2–O1", "group": "OH", "length_ang": 2.015, "bond_order": 0.68, "charge": -0.96, "hydrogen_bonds_accepted": 0}, {"atoms": "In2–O3", "group": "OH", "length_ang": 2.015, "bond_order": 0.67, "charge": -0.96, "hydrogen_bonds_accepted": 0}, {"atoms": "In2–O4", "group": "OH₂", "length_ang": 2.192, "bond_order": 0.32, "charge": -0.71, "hydrogen_bonds_accepted": 0}, {"atoms": "In2–O6", "group": "OH₂", "length_ang": 2.214, "bond_order": 0.3, "charge": -0.71, "hydrogen_bonds_accepted": 0}]}], "barrier": {"at_25_C_kJ_per_mol": {"ωB97M-V": 117.0, "PBE0-D3(BJ)": 96.9, "r²SCAN-D4": 97.7, "LC-ωPBE-D3(BJ)": 98.0, "CCSD(T)": 117.5, "ωB97M-V in C-PCM": 121.2}, "range_over_the_methods_kJ_per_mol": 24.3, "that_range_as_percent_of_ωB97M-V's_barrier": 21, "by_ωB97M-V_it_runs": "from the reactants' complex to saddle 1", "its_parts_by_ωB97M-V_kJ_per_mol": {"energy_in_a_vacuum": 122.1, "the_continuum": 0.3, "zero_point_energy": -10.8, "thermal_enthalpy": -6.2, "minus_T_times_entropy": 11.6}, "the_same_rise_by_the_structures'_B3LYP-D4_kJ_per_mol": 100.1}, "rates": [{"celsius": 25, "barrier_by_ωB97M-V_kJ_per_mol": 117.0, "log10_of_the_rate_per_second_with_1_mol_per_L_of_etchant": {"ωB97M-V": -7.7, "PBE0-D3(BJ)": -4.2, "r²SCAN-D4": -4.3, "LC-ωPBE-D3(BJ)": -4.4, "CCSD(T)": -7.8, "ωB97M-V in C-PCM": -8.4}}, {"celsius": 80, "barrier_by_ωB97M-V_kJ_per_mol": 118.8, "log10_of_the_rate_per_second_with_1_mol_per_L_of_etchant": {"ωB97M-V": -4.7, "PBE0-D3(BJ)": -1.7, "r²SCAN-D4": -1.8, "LC-ωPBE-D3(BJ)": -1.9, "CCSD(T)": -4.8, "ωB97M-V in C-PCM": -5.3}}, {"celsius": 160, "barrier_by_ωB97M-V_kJ_per_mol": 121.4, "log10_of_the_rate_per_second_with_1_mol_per_L_of_etchant": {"ωB97M-V": -1.7, "PBE0-D3(BJ)": 0.7, "r²SCAN-D4": 0.6, "LC-ωPBE-D3(BJ)": 0.6, "CCSD(T)": -1.7, "ωB97M-V in C-PCM": -2.2}}], "net_reaction": {"about": "That bond's reaction with the neutral reagent, between separate molecules in the continuum with no explicit water, each at 1 mol/L but for water, which is pure. Against eight measured equilibria, ωB97M-V's net reactions are 28 kJ/mol (109%) too favourable for the four in which HF replaces a borate's OH, and 6 (47%) off on average for the rest.", "smiles": "O + [OH][In]([OH])(<-[OH2])[PH2] >> P + [OH][In]([OH])([OH])<-[OH2]", "free_energy_at_25_C_kJ_per_mol": {"ωB97M-V": 22.1, "PBE0-D3(BJ)": 33.1, "r²SCAN-D4": 24.9, "LC-ωPBE-D3(BJ)": 20.2, "CCSD(T)": 21.9, "ωB97M-V in C-PCM": 24.3}, "energy_without_thermal_terms_by_ωB97M-V_kJ_per_mol": 41.6}, "starts_in_the_search": 10707, "series": ["In(OH)₂(H₂O) bound to an element of group V, in which what changes is the group that leaves", "M(OH)₂(H₂O)–PH₂, in which what changes is the element M", "In(OH)₂(H₂O)–PH₂ with each etchant"], "structures_ang": {"the separate cluster": ["O -0.096 2.036 -0.997", "In -0.152 0.070 -0.342", "O -2.199 -0.235 -0.430", "O -0.206 0.541 1.936", "P 1.709 -1.598 -0.503", "H 0.818 2.290 -1.194", "H -2.398 -1.174 -0.298", "H -0.864 1.218 2.169", "H 0.638 0.872 2.288", "H 0.824 -2.685 -0.745", "H 1.926 -1.335 -1.884"], "the reactants' complex": ["O 0.019 1.434 -1.491", "In 0.234 0.050 0.009", "O -1.938 -0.274 0.622", "O -0.411 -1.692 -1.484", "P 1.773 -1.295 1.434", "O -0.099 1.879 1.469", "H 0.100 0.997 -2.352", "H -2.497 -0.655 -0.078", "H 0.317 -2.309 -1.667", "H -0.692 -1.362 -2.354", "H 2.460 -1.834 0.311", "H 2.682 -0.215 1.602", "H -0.204 2.721 0.993", "H -2.392 0.535 0.913", "H 0.648 2.020 2.074"], "saddle 1": ["O 2.932 0.743 0.308", "In 1.021 0.080 0.100", "O 1.062 -1.535 1.678", "O -0.368 1.377 0.984", "P -0.481 -0.785 -1.723", "O -2.359 1.164 -0.657", "H 3.505 0.304 -0.341", "H 1.524 -1.268 2.492", "H 0.015 2.234 1.226", "H -1.658 1.367 0.065", "H 0.124 -0.638 -2.983", "H -0.661 -2.173 -1.593", "H -1.718 0.207 -1.314", "H 0.182 -1.840 1.961", "H -3.120 0.761 -0.205"], "intermediate 1": ["O -2.043 1.026 0.689", "In -0.419 0.240 -0.282", "O -0.072 0.226 -2.303", "O 0.674 2.298 -0.267", "P 1.427 -0.849 1.201", "O -1.560 -1.789 -0.259", "H -1.917 1.981 0.800", "H -0.411 -0.600 -2.682", "H 0.875 2.645 0.619", "H 1.523 2.292 -0.741", "H 1.287 -0.615 2.579", "H 2.734 -0.413 0.926", "H 1.519 -2.248 1.113", "H -1.145 -2.482 -0.800", "H -2.471 -1.714 -0.591"], "saddle 2": ["O -0.416 1.675 1.412", "In 0.672 0.083 0.834", "O 2.282 -0.451 -0.252", "O 1.056 -0.805 2.818", "P -1.193 0.819 -2.374", "O -0.808 -1.477 0.282", "H -0.660 2.193 0.628", "H 2.866 0.316 -0.370", "H 1.518 -1.662 2.809", "H 0.276 -0.923 3.389", "H -2.463 1.425 -2.555", "H -1.033 0.415 -3.723", "H -0.448 2.020 -2.499", "H -1.211 -1.255 -0.582", "H -0.438 -2.373 0.186"], "the products' complex": ["O 1.188 -2.666 1.677", "In 0.934 -0.918 0.708", "O 1.705 0.941 0.604", "O -1.251 -0.738 0.727", "P -1.671 2.143 -0.739", "O 0.767 -1.346 -1.457", "H 2.054 -2.671 2.117", "H 2.401 1.044 1.274", "H -1.540 0.125 0.327", "H -1.654 -0.782 1.613", "H -1.387 3.324 -0.010", "H -0.750 2.379 -1.789", "H 1.592 -1.244 -1.964", "H -2.813 2.641 -1.412", "H 0.425 -2.232 -1.675"]}, "run_times": ["search by a learned potential (OrbMol-v2) plus a model of solvation, 4 runs (11 to 15 atoms): 74 to 987 s each on 16 vCPUs (AMD EPYC).", "convergence of saddles, with the descents to their ends, by B3LYP-D4 in C-PCM water, in PySCF, 2 runs (15 atoms): 396 to 443 s each on 4 vCPUs (AMD EPYC).", "relaxation of the lowest candidates by B3LYP-D4 in C-PCM water, in PySCF, 9 runs (3 to 15 atoms): 14 to 408 s each on 4 vCPUs (AMD EPYC, Intel Xeon).", "vibrations by B3LYP-D4 in C-PCM water, in PySCF, 5 runs (15 atoms): 132 to 193 s each on 16 vCPUs (AMD EPYC, Intel Xeon).", "def2-TZVPD single points in PySCF, in four functionals in SMD water, and in ωB97M-V also in C-PCM and a vacuum, 11 runs (3 to 15 atoms): 18 to 243 s each on 4 vCPUs (AMD EPYC).", "vibrations by B3LYP-D4 in C-PCM water, in PySCF, 5 runs (3 to 11 atoms): 7 to 196 s each on 4 vCPUs (AMD EPYC, Intel Xeon).", "search by a learned potential (OrbMol-v2) plus a model of solvation, 4 runs (3 to 10 atoms): 10 to 211 s each on 4 vCPUs (AMD EPYC)."]}